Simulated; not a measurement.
{"formula": "BaZn(BO3)F", "space_group": "P-6", "property": "point defect", "of": {"defect": "O on F's site"}, "method": {"name": "r²SCAN supercell at one k-point, searched from several starting structures in PBEsol, corrected for its size, and set against HSE06's band edges", "program": "VASP 6.6.1, with our DFT code for the band edges and the permittivity, and pydefect 0.10.1 for the correction", "known_error": "This sort of defect wasn't checked systematically, but donors' levels deeper than 0.1 eV were 0.4 eV from measured ones on average, and anion vacancies' 0.6 eV, and localised holes were up to 0.8 eV too deep; formation energies were 0.5 eV off for Schottky and Frenkel pairs, nearly all in halides, and a like calculation of neutral oxygen vacancies was 0.8 eV off."}, "notes": ["Charges from +3 to −1 were calculated, in a supercell of 56 atoms whose images lie 10.0 Å apart. There, at one mean-value k-point, away from Γ, VASP relaxed 20 defect structures with PBEsol, and then, with r²SCAN, the best at each charge that the defect held. A relaxation stops, often at its first step in the second functional, once it is predicted to gain under 4 meV more in the first or 8 meV in the second, and that gain is counted. One that runs out of steps may have up to 50 meV left. The size correction (after Kumagai and Oba) uses a static permittivity of 8.9 to 11.7 by axis.", "The remaining notes are on the crystal's structure and ground state.", "The gap in r²SCAN is typically 20 to 30% too narrow, by our tests."], "caution": "Some of these results are doubtful; see the notes after them.", "values": {"host_band_gap_eV": 5.47, "stable_charges": [1, 0, -1], "transition_levels": [{"charges": "+1/0", "above_valence_band_eV": null, "below_conduction_band_eV": null}, {"charges": "0/-1", "above_valence_band_eV": 1.9, "below_conduction_band_eV": 3.57, "kind": "hole localised at the defect"}], "formation_energy_with_fermi_level_at_valence_band_top_eV": {"+1": 0.19, "0": 1.04, "-1": 2.94}, "formation_energy_with_fermi_level_in_mid_gap_eV": 0.2, "growth_for_these_energies": {"favours_the_defect": "most", "chemical_potentials_from_elements_at_0_K_eV": {"O": -1.1, "F": -3.49}, "in_equilibrium_with": ["the phases into which the crystal would decompose, in its place", "O₂ gas at 1000 K and 1 bar", "solid BaF₂ from the Materials Project", "solid ZnO from the Materials Project", "solid Ba₃B₆O₁₁F₂ from the Materials Project", "solid Ba₅Zn₂(BO₃)₄F₂ from the Materials Project"]}, "opposite_growth": {"chemical_potentials_from_elements_at_0_K_eV": {"O": -3.27, "F": -4.58}, "in_equilibrium_with": ["the phases into which the crystal would decompose, in its place", "elemental Zn", "solid BaF₂ from the Materials Project", "solid ZnO from the Materials Project", "solid Ba₃B₆O₁₁F₂ from the Materials Project", "solid Ba₅Zn₂(BO₃)₄F₂ from the Materials Project"], "adds_to_formation_energy_eV": 1.09}, "unpaired_electrons": {"+1": 0, "0": 1, "-1": 0}, "capture_of_a_carrier": {"charge_before": 0, "captures": "electron", "zero_phonon_line_eV": 3.57, "relaxation_energy_eV": 1.14, "mean_phonon_energy_meV": 56, "huang_rhys_factor": 20.4, "classical_barrier_to_nonradiative_capture_eV": 1.29, "emission_peak_if_radiative_eV": 2.43, "emission_width_at_300_K_eV": 0.67}}, "structure": {"cell": {"a": 5.062, "c": 4.294}, "sites": [["Ba", "1a", 0, 0, 0], ["Zn", "1d", "1/3", "2/3", 0.5], ["B", "1f", "2/3", "1/3", 0.5], ["O", "3k", 0.3837, 0.074, 0.5], ["F", "1c", "1/3", "2/3", 0]], "relaxed_in": "r²SCAN", "starting_structure": "a measured one from the Crystallography Open Database"}, "ground_state": {"method": "r²SCAN", "program": "our DFT code", "energy_above_hull_meV_per_atom": 8, "magnetic_order": "none"}, "notes_on_the_results": {"notes": ["Aligned by the mean electrostatic potential, HSE06's valence-band top lies 0.88 eV below r²SCAN's, and its conduction-band bottom 0.38 eV above r²SCAN's, whose gap is 4.21 eV with the supercell's settings. Unless it is said below, a deep level stays put while those edges move, so its depth changes by that edge's shift.", "The level (+1/0) isn't settled, since if the localised hole comes out too deep, it comes out too near the valence band. The crossing (+1/−1) doesn't depend on that, and lies 1.38 eV above the valence-band top. At the level (0/−1) the hole is localised on a single O (one with 3 Ba and 2 Zn neighbours). Its energy is taken from the orbital that it empties, in the distorted cell with that orbital filled, since r²SCAN would spread it out, and moves with the valence-band top from r²SCAN to HSE06.", "At a charge of −1, it has 2 Zn at 1.96 Å and 3 Ba at 2.82 Å, where F had 2 Zn at 2.15 Å and 3 Ba at 2.92 Å. At a charge of +1, it has 1 O at 1.48 Å, 1 Zn at 1.95 Å and 2 Ba at 2.77 to 2.82 Å, where F had 2 Zn at 2.15 Å and 3 Ba at 2.92 Å (of which 1 Ba is now 4.10 Å away and 1 Zn is now 2.97 Å away), and lies 1.2 Å off the site, and one O atom has moved 0.9 Å off its site. At a charge of 0 the defect has the localised hole. 58% of its orbital is on one O, with 18% in all on two Zn and 8% on another O nearby. The first O's 2 bonds to Zn, of 1.96 Å, lengthen by 0.06 Å, and its 3 bonds to Ba, of 2.82 Å, lengthen by between 0.06 and 0.23 Å. Farther out, three O at 2.99 Å move most, by 0.16 to 0.20 Å.", "These energies put the crystal 8 meV per atom above its competing phases of other formulas, which is within the functional's error, so it is taken as level with them, which narrows the chemical potentials' range or fixes them.", "At a charge of 0 the defect can capture an electron from the conduction-band bottom, which frees 3.57 eV. The atoms then move, by 3.4 amu^½ Å in mass-weighted distance, and give 1.14 eV to phonons, so the emission peaks at 2.43 eV. Of that relaxation, 0.54 eV is the correction for the cell's size, mostly for the ions' polarisation beyond it. The motion and its forces are only those within the cell. By the forces that set off that motion, the phonons' mean energy is 56 meV, and so the Huang–Rhys factor is 20. That makes the band 0.60 eV wide at half its height in the cold, and 0.67 eV at 300 K. The two states' parabolas cross 1.3 eV up, which is the classical barrier to capture without light. Any error in HSE06's gap passes into these energies. Stiff modes rule the phonons' mean energy, so the Huang–Rhys factor is a lower bound. In our tests in GaN, this method's emission peaks were 0.15 to 0.9 eV too low.", "At a charge of −1 at least one starting structure didn't settle, or rearranged the whole cell, and is left out.", "By this method a hole also traps itself in the perfect crystal, by 0.73 eV, so no more than the rest of its depth binds it to the defect.", "These numbers aren't settled, and are only for information. Counted from the valence-band top, the runs put the level (+1/0) at 0.85 eV.", "F₂ and O₂ are taken as no richer than at 1000 K and 1 bar, and all else is at 0 K. With the Fermi level less than 2.53 eV below the conduction-band bottom its energy is below zero, so it would form until it had pushed the Fermi level back.", "Only the nearest neighbours are listed, so longer bonds may be left out. HSE06 often makes so wide a gap too narrow, by a few tenths of an eV or, in the widest, by over 2 eV, so levels may lie further from one edge or both than is given, and one just inside the true gap may be missed. The edges' error also passes into the formation energies of charged states, and of those with a shallow or localised carrier."]}, "run_times": {"this_property": ["Our DFT code, r²SCAN single point (7 atoms, 150 k-points): 5 s on 4 vCPUs (Intel Xeon 6975P-C).", "Our DFT code, HSE06 single point with band energies (7 atoms, 80 k-points, bands at 3 k-points): 20 s on 16 vCPUs (AMD EPYC).", "Our DFT code, r²SCAN single point with band energies (7 atoms, 252 k-points, bands at 4 k-points): 7 s on 4 vCPUs (AMD EPYC).", "Our DFT code, r²SCAN DFPT Γ-point phonons, permittivity and Born charges with their ground state (7 atoms, 150 k-points, further k-points of its own for the field's response): 10 s on 16 vCPUs (AMD EPYC).", "pydefect, finite-size charge corrections, 29 runs: 2 to 5 s each on 4 vCPUs (AMD EPYC), summing to 87 s.", "Its runs, timed or not, include those on the perfect crystal, and any on an element, but not those behind its hull of competing phases."]}}